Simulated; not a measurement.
{"formula": "CaPd", "space_group": "Pm-3m", "property": "phonon-limited electrical resistivity", "method": {"name": "Harmonic phonons and their coupling to the electrons by linear response in r²SCAN, without spin–orbit coupling, and then the Boltzmann equation, whose result our own script scales to the converged plasma energy", "program": "dft", "known_error": "In our tests it gave 0.35 to 1.6 times the measured resistivities of 37 compounds, and typically 0.85 times."}, "notes": ["The mesh of phonons stands for a supercell 15 Å wide. The electrons' smearing of 0.4 eV, with which the phonons were calculated, can hide a weak charge-density wave. For the sums over the Fermi surface, the phonons and their coupling were interpolated onto a much denser mesh.", "The wire is a square one along an edge of the cubic cell, whose walls scatter every electron diffusely. Wires in other directions may differ: in our two tests on cubic metals, they gave up to 7% more in NiAl, and about twice as much in ReO₃.", "In our tests on 20 superconductors, λ in r²SCAN was typically 1.5 times the value inferred from experiment.", "The remaining notes are on the crystal's structure and ground state.", "A real form can lie above another if it is made at high pressure or temperature. DFT can also misrank two forms, as r²SCAN puts rutile above anatase, and hcp Co above bcc."], "values": {"resistivity_300K_microohm_cm": 7.3, "resistivity_rise_300K_percent_per_K": 0.35, "resistivity_77K_microohm_cm": 1.5, "resistivity_of_8nm_wire_along_best_of_three_axes_300K_microohm_cm": 19, "current_weighted_mean_free_path_300K_nm": 24, "drude_lifetime_300K_fs": 29, "electronic_thermal_conductivity_by_wiedemann_franz_300K_W_per_m_K": 100, "plasma_energy_eV": 4.8, "root_mean_square_fermi_speed_1e6_m_per_s": 0.76, "states_of_both_spins_at_fermi_level_per_eV_per_atom": 0.33, "electron_phonon_coupling_lambda": 0.14, "transport_electron_phonon_coupling": 0.15, "phonon_energy_below_which_half_of_the_transport_coupling_lies_meV": 7.8, "phonon_energy_below_which_half_of_the_resistivity_at_77K_lies_meV": 7.3}, "structure": {"cell": {"a": 3.504}, "sites": [["Ca", "1a", 0, 0, 0], ["Pd", "1b", 0.5, 0.5, 0.5]], "relaxed_in": "r²SCAN", "starting_structure": "a calculated one from the Materials Project"}, "ground_state": {"method": "r²SCAN", "program": "dft", "energy_above_hull_meV_per_atom": 11, "magnetic_order": "none"}, "notes_on_the_results": {"notes": ["In μΩ cm, the resistivity is 1207 times the transport coupling, λ_tr, over the square of the plasma energy in eV, times 0.98 for how fully 300 K excites the phonons, and times 0.94 for the rest: the current favours the states that scatter least, and the bands change within kT of the Fermi level. The rise with temperature and the value at 77 K are by Ziman's formula, which at 77 K lay 10 to 80% above the full Boltzmann equation in our tests.", "The mean free path isn't scaled to the converged plasma energy, and its convergence with the mesh for the Fermi surface wasn't checked. With an eighth of the points on the mesh for the Fermi surface, the resistivity comes out 8% higher, and the wire's differs by 1%. That is usually mostly the coarser mesh's own error, and no error bar. The full mesh's density of states is within 3% of the converged one. The phonons' own mesh wasn't refined. At q = (0.5, 0, 0) and q = (0.5, 0.5, 0) in the reciprocal axes of the cell that is given, where a distortion would double the primitive cell, the phonons are merely interpolated, so an instability there could be missed.", "The remaining notes are on the crystal's structure and ground state.", "The crystal lies 11 meV per atom above another structure of this formula, one built by analogy with a form of EuPd, in space group Cmcm."]}, "run_times": {"this_property": ["r²SCAN single point (2 atoms, 256 k-points): 5 s on 4 vCPUs (AMD EPYC).", "r²SCAN relaxation, 2 runs (2 atoms, 2 steps): 6 s (2,000 k-points) and 8 s (5,324 k-points) on 4 vCPUs (AMD EPYC).", "r²SCAN DFPT electron–phonon coupling with its ground state, Boltzmann resistivity and Eliashberg equations (2 atoms, 1,458 k-points, 54-point q-mesh, 27,648-point fine k- and q-mesh): 4.6 min on 16 vCPUs (AMD EPYC).", "Together these used 75 vCPU-minutes."]}}